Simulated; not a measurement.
{"formula": "NiTiO3", "space_group": "R-3", "property": "the electronic and static permittivities, Born charges and optical vibrations at Γ", "method": {"name": "a repeat of the dielectric response, starting from the crystal as relaxed in r²SCAN+U (U = 2.4 eV on Ni and 1.4 eV on Ti)", "program": "VASP 6.6.1", "run_in": "PBEsol+U", "the_first_calculation_was_run_in": "PBEsol+U", "as_run": ["VASP calculated the response to a field by perturbation theory, and the vibrations at Γ from displacements in PBEsol+U, for the crystal as our DFT code relaxed it, in its magnetic order."], "by_quantity": ["birefringence: PBEsol+U, of the electrons alone, at long wavelengths, on the crystal relaxed again in that; in size", "electronic permittivity, static permittivity: PBEsol+U, on the crystal relaxed again in that", "refractive index: PBEsol+U, of the electrons alone, at long wavelengths, on the crystal relaxed again in that"], "the_first_calculation_in_general": "Perturbation theory gives the electronic permittivity and Born charges, without dispersion corrections. Where it can't take the ground state's functional, the crystal is relaxed in another. Harmonic vibrations give the ions' part. Against measurements, r²SCAN's electronic permittivity was typically 5% off (HSE06's 2%), at worst 31% high or 66% low, and the top frequency 3%. Across 120 crystals, r²SCAN's static permittivity was typically 4% off below 20, and 21% above. Our DFT code gives the electrons' response and force constants. A repeat uses VASP. Our own scripts take slopes where VASP gives only forces or Berry phases, impose symmetry and sum rules, find the modes, and apply Gonze and Lee's formulas.", "caveats": ["VASP's response to a field is on a fixed k-mesh, and unlike our DFT code's has no test of its own error."]}, "notes": ["VASP calculated the response to a field by perturbation theory, and the vibrations at Γ from displacements in PBEsol+U, for the crystal as our DFT code relaxed it, in its magnetic order.", "VASP's response to a field is on a fixed k-mesh, and unlike our DFT code's has no test of its own error."], "values": {"electronic_permittivity": 5.86, "static_permittivity": 19.6, "refractive_index": 2.421, "birefringence": 0.202, "lowest_optical_vibration_at_Γ_in_cm⁻¹": 194, "highest_vibration_at_Γ_without_the_longitudinal_shift_in_cm⁻¹": 699, "highest_vibration_at_Γ_with_the_longitudinal_shift_in_cm⁻¹": 760}, "structure": {"cell": {"a": 5.042, "c": 13.797}, "sites": [["Ni", "6c", 0, 0, 0.1496], ["Ti", "6c", 0, 0, 0.356], ["O", "18f", 0.0157, 0.7015, 0.2533]], "relaxed_in": "r²SCAN+U (U = 2.4 eV on Ni and 1.4 eV on Ti)", "starting_structure": "a measured one from the Crystallography Open Database"}, "notes_on_the_results": {"notes": ["Electronic permittivity ε∞, with the ions held: 6.18 in the plane of a and b and 5.22 along c, with a mean of 5.86. Well below the gap and above the vibrations, the mean gives a refractive index of 2.421, and the birefringence is 0.202, with the lower index for a field along c.", "Born charges in e, as means over directions: Ni +2.31, Ti +5.07 (principal values +3.61, +5.80 and +5.80), O −2.46 (principal values −3.75, −2.33 and −1.31).", "Static permittivity, with the ions free and the cell held: 22.6 in the plane of a and b and 13.6 along c, with a mean of 19.6. Of the 13.7 that the ions add to the mean, 6.60 comes from the vibration at 298 cm⁻¹ (kinetic energy 80% O and 14% Ni), 2.21 from that at 537 cm⁻¹ (86% O and 13% Ti) and 1.67 from that at 278 cm⁻¹ (53% Ni and 43% O). The lowest vibration that adds 0.1 or more is at 232 cm⁻¹ (46% Ni and 45% Ti), and adds 0.62. The polar vibrations' mean frequency, weighted by what each adds and taken over inverse squares, is 327 cm⁻¹.", "Optical vibrations at Γ, without the longitudinal shift, run from 194 to 699 cm⁻¹, and number 27. The lowest one's kinetic energy is 82% Ni and 16% Ti, and the highest one's 98% O. With the field that a long polar wave brings, the highest frequency in any direction is 760 cm⁻¹, and that vibration's kinetic energy is 70% O and 28% Ti."]}, "run_times": {"this_calculation": ["VASP, PBEsol+U DFPT permittivity and Born charges with their ground state (20 atoms, 108 k-points, spin-polarised): 3.8 h on 16 vCPUs (AMD EPYC).", "VASP, PBEsol+U forces in one displaced cell for Γ phonons, 10 runs (20 atoms, 49 k-points, spin-polarised): 4.3 to 18 min each on 16 vCPUs, summing to 79 min.", "Together these used 82 vCPU-hours."]}}